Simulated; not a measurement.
{"formula": "Sc2Zn3Al3", "space_group": "Pm", "property": "orbital make-up of the electronic states", "method": {"name": "r²SCAN, with Löwdin's projections of the states", "program": "our DFT code", "known_error": "In our tests on 61 crystals, our DFT code and VASP agreed within 0.05 eV on a centre and 1 point on a share nine times in ten, but another choice of orbitals often changes a share by 10 to 60% of itself, and typically moves a centre by 0.1 eV, or by 0.3 for an early metal's d and 0.7 for a metal's p."}, "notes": ["Our DFT code projects the states on free atoms' orbitals, made orthogonal by Löwdin's method, and our own script averages over energy, so counts and shares are approximate.", "A shell's centre is the mean energy of the middle 80% of its filled states, over all its element's atoms, and its marks are the means around their 10% and 90% points. Its count includes its share of the bonds, so a formally empty shell has one too.", "In our tests against measurement (in arXiv:1505.05245 and arXiv:2007.11150), r²SCAN put the d states of Zn and Cd 1.6 to 3.2 eV too high.", "Energies are from the Fermi level, and states are counted down to −17 eV. A shell may have gaps between its marks, so its centre is a mean and needn't be a level. Weight in a distant band can pull a mark far out, and the centre too.", "Densities of states are of both spins, and are converged to about 5%, except beside narrow peaks and in dips. Those at the Fermi level are averaged over about 0.1 eV, so beside a steep edge they take in its tail.", "The rest of the states lies in shells that aren't named, such as most elements' outer s, or in no orbital, as between the atoms. Most metals' empty p shells aren't projected on, so their neighbours' counts and shares take in part of that weight.", "The d shell of Sc is wide enough to take in part of the neighbours' states, so its weight in the filled states and at the Fermi level can be too high."], "caution": "The crystal's structure or ground state is in some doubt; see the notes after the results.", "structure": {"cell": {"a": 5.813, "b": 4.51, "c": 5.801, "beta": 119.07}, "sites": [["Sc", "1a", 0, 0, 0], ["Sc", "1b", 0.3269, 0.5, 0.6674], ["Zn", "1a", 0.4977, 0, 0.5003], ["Zn", "1a", 0.9828, 0, 0.4919], ["Zn", "1b", 0.8265, 0.5, 0.1687], ["Al", "1a", 0.5118, 0, 0.0226], ["Al", "1b", 0.3459, 0.5, 0.1778], ["Al", "1b", 0.8164, 0.5, 0.6434]], "relaxed_in": "r²SCAN", "starting_structure": "a calculated one from the Open Quantum Materials Database"}, "values": {"filled_shells": {"Sc 3d": {"electrons_per_atom": 2.3, "centre_eV": -1.81, "lower_mark_eV": -5.2, "upper_mark_eV": -0.3}, "Zn 3d": {"electrons_per_atom": 9.9, "centre_eV": -7.55, "lower_mark_eV": -7.9, "upper_mark_eV": -7.2}, "Al 3p": {"electrons_per_atom": 2.7, "centre_eV": -3.31, "lower_mark_eV": -7.4, "upper_mark_eV": -0.7}}, "states_at_the_fermi_level_per_eV_per_atom": 0.43, "mean_states_per_eV_per_atom_in_ranges_from_the_fermi_level": {"−1.5 to 0 eV": 0.45, "−0.3 to 0 eV": 0.44, "0 to 0.3 eV": 0.41, "0 to 1.5 eV": 0.4}, "shares_at_the_fermi_level_percent": {"Sc 3d": 43, "Al 3p": 30, "Zn 3d": 2, "the rest": 26}, "states_at_the_fermi_level_per_eV_per_atom_of_its_element": {"Sc 3d": 0.74, "Zn 3d": 0.017, "Al 3p": 0.34}}, "ground_state": {"method": "r²SCAN", "program": "our DFT code", "energy_above_hull_meV_per_atom": 55, "magnetic_order": "none"}, "notes_on_the_results": {"notes": ["Within 1.5 eV of the Fermi level the density of states, per eV and atom and averaged over about 0.1 eV, is highest (0.55) at −0.95 eV. Within 1.5 eV of the Fermi level it is lowest (0.30) at +0.65 eV.", "The remaining notes are on the crystal's structure and ground state.", "Another structure of this formula, one from Alexandria in space group Pmmm, lies 27 meV per atom below the crystal."]}, "run_times": {"this_property": ["Our DFT code, r²SCAN single point with density of states (8 atoms, 392 k-points, 2,535-point k-mesh for the density of states): 48 s on 16 vCPUs (Intel Xeon)."]}}